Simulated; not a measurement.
{"property": "binding of a point defect to a dislocation", "host": "InP", "host_structure": "zinc-blende", "dislocation": "90° Shockley partial", "burgers_vector": "1/6⟨112⟩, 2.41 Å long", "line": "⟨110⟩", "glide_plane": "{111}", "core": "P core", "form": "glide set, with the double-period reconstruction", "defect": "Cd in place of In", "series": ["Substitutes for In, and its vacancy, at the 90° Shockley partial (P core; double period) in InP, by defect", "Cd in place of In at the dislocations of InP, by dislocation"], "definition": "The defect's energy in the perfect crystal less that at its best place found at the core, each over the same cell without it, so that a positive value means attraction. The defect is defined by the atoms added and removed, and may take any shape. The main value has the Fermi level at the middle of each method's own gap, and on each side the charge that HSE06 makes stable there, among those found. The cores' own bands keep their filling.", "cell": "A periodic cell of 576 atoms, 16.7 Å long along the line, has two straight dislocations of opposite sign, joined by a ribbon of intrinsic stacking fault. Each lies 20 Å from the nearest other, and the cell was strained to cancel its mean stress, except along the line. The two cores are chemically unlike, and can carry opposite charges, which shifts each one's electrostatic potential. One dislocation takes the defect.", "method": "Plane-wave PAW DFT in our DFT code, at 0 K, with no vibrations or spin–orbit coupling. Every run has a cutoff of 330 eV (the middle of its fade, and below the program's default for many elements) and Gaussian smearing of 0.01 eV. r²SCAN relaxed the structures, at its own lattice. The values in HSE06 and a dielectric-dependent r²SCAN hybrid (10.3% exact exchange, which is 1/ε∞ in r²SCAN) are single points on those. Each supercell's energy follows our DFT code's search for lower electronic states, magnetic ones included. The reference is a perfect supercell of 576 atoms with the same length along the line. Forces are under 0.02 eV/Å, at the k-point (¼, ¼, ¼). Charged cells have Kumagai and Oba's correction, with r²SCAN's static permittivity (a mean of 12.7), and the two cells are aligned by the potential at the atoms farthest from the cores. A charge counts only where our own test finds its carriers bound to the defect, and not spread through the cell or along a core. A carrier that only a hybrid's own relaxation would trap is missed.", "search": "At the core the learned potential PET-MAD made 65 relaxations, from unlike sites and from random leaps. At each charge of the main search another learned potential relaxed 45 starts. DFT relaxed 11 structures: the lowest of those and some sites picked for their strain or bonding, and at other charges its own lowest and some with a bond opened. The perfect crystal was searched likewise, with 4 in DFT.", "known_errors": "This kind of calculation missed its small check against measurements. In Si, r²SCAN binds neutral O 44% and neutral B 90% more strongly than measured, and neutral Au 53% more weakly, though measurements average over sites. A weaker check of sites, mostly against images of nitride alloys, passed with 9 of 10: in eight cases in GaN, AlN and diamond (four from one experiment) r²SCAN puts the solute on the observed side of the core, as its size alone would, and in GaN it picks the dislocation that gathers more Al, but not the one that gathers more Mg. Binding energies in other hosts, and the charge levels, are unchecked. In 15 repeats, a cell with 1.8 times the atoms changed r²SCAN's binding by 0.025 eV (3%) on average, and by up to 0.08 eV (20%) for a charged dopant in GaAs. In 5, a longer line changed it by 0.016 eV (1%) on average. In 29 random cases, two searches from different seeds, one twice as wide and neither with exchanges of atoms, gave main values within 0.05 eV in 25. For a vacancy and an interstitial in SiC they differed by 0.6 and 0.7 eV (19 and 66%). In 6 cases the energy at some charge differed by over 0.1 eV, so the other charges and the levels are less sure. On 67 bindings in 14 semiconductors, r²SCAN in VASP differed by 0.024 eV (2%) on average, and at most by 0.18 eV (43%), for Cu in InP. That leaves out five in which VASP ended in another spin state, and those in which it gave no value. In 58 tests of r²SCAN, PBEsol and RPBE on small cells, these settings gave forces within 0.5% of those at 600 eV with the default cores.", "doubts": ["A charged defect's binding here includes the electrostatic potential of a charged line, which depends on the distance to the other core, and in a real crystal on its screening."], "charge": {"at_the_core": -1, "in_the_perfect_crystal": -1}, "binding_energy_eV": {"r²SCAN": 0.59, "HSE06": 0.62, "dielectric-dependent r²SCAN hybrid": 0.61}, "agreement": "All find attraction. They span 0.03 eV, or 5% of their mean size.", "by_charge": {"+1": {"r²SCAN at the core": "changes the other dislocation's bonds, probably by passing carriers to it", "r²SCAN in the perfect crystal": "leaves holes in a band"}, "0": {"r²SCAN at the core": "leaves holes in a band", "r²SCAN in the perfect crystal": "leaves holes in a band"}, "−1": {"r²SCAN at the core": "4 P at 2.58–2.68 Å, 0.0 μB", "r²SCAN in the perfect crystal": "4 P at 2.56 Å, 0.0 μB", "binding_eV": {"r²SCAN": 0.59, "HSE06": 0.62}}}, "charge_levels": {"about": "Transitions between the charges that count, in eV above the perfect crystal's valence edge, so with no shallow, hydrogen-like ones. HSE06 has only the charges that r²SCAN makes stable in or near its gap, at the core or in the crystal. The core's are given only within the window in which the clean core stays neutral, as judged by the clean array's bands and by opening a bond to trap two carriers. Here it's narrowed by a deeper trap, which separate runs found by relaxing a guest's charged form without the guest.", "r²SCAN": {"crystal's_gap": 1.03, "in_the_perfect_crystal": "none found", "window": [0.49, 0.97], "at_the_core": "none found", "binding_eV_with_the_Fermi_level_at_the_window's_ends": [0.59, 0.59]}, "HSE06": {"crystal's_gap": 1.36, "in_the_perfect_crystal": "none found", "window": [0.55, 1.23], "at_the_core": "none found", "binding_eV_with_the_Fermi_level_at_the_window's_ends": [0.62, 0.62]}}, "by_place": {"about": "r²SCAN's binding at each unlike place that it relaxed, with the charge −1 there and in the perfect crystal.", "columns": ["x from the core's middle (Å)", "y", "the clean site's volume (% over the crystal's)", "nearest atoms", "binding (eV)"], "rows": [[-0.6, 0.9, 4.4, "4 P at 2.58–2.68 Å", 0.59], [0.8, 1.0, 3.9, "4 P at 2.58–2.65 Å", 0.56], [-3.9, 1.0, 5.9, "4 P at 2.54–2.70 Å", 0.52], [4.1, 0.9, 6.3, "4 P at 2.53–2.72 Å", 0.5], [-2.3, -6.1, -3.4, "4 P at 2.52–2.54 Å", 0.03], [-11.9, -9.3, 0.0, "4 P at 2.55–2.56 Å", 0.0, "between the dislocations"]]}, "structures_in_r²SCAN": {"about": "Of the main states. Atoms are given in Å from the guest, with z along the line, and at the core y normal to {111}. The crystal's nearest neighbours are 2.56 Å apart. A Löwdin charge depends on its basis, and suits only a comparison of the two places.", "clean_core": {"period_ang": 8.35, "in_8.35_ang_of_line": {"rings_of_3_4_5_or_7_atoms": {"5": 4, "7": 8}, "atoms_without_their_four_usual_neighbours": {"P bonded to 3 In and 1 P": 4}}, "shortest_and_longest_bonds_ang": {"In–P": [2.49, 2.71], "P–P": [2.24, 2.24]}, "least_and_greatest_bond_angle_deg": [92, 133]}, "at_the_core": {"ang_from_the_core's_middle": 1.1, "side": "away from the extra half-plane (stretched)", "clean_site's_Voronoi_volume_percent_over_the_crystal's": 4.4, "clean_site's_neighbours": {"P": 4}, "electron's_potential_energy_at_the_clean_site_over_the_far_atoms'_eV": -0.52, "nearest_atoms": "4 P at 2.58–2.68 Å", "ang_off_its_site": 0.07, "host_atoms_that_moved_over_0.3_bonds": 0, "Lowdin_charge_e": 1.27, "moment_added_to_the_cell_muB": 0.0, "charge_correction_eV": 0.06, "atoms": ["Cd 0.00 0.00 0.00", "P -2.29 -0.96 -0.70", "P 1.55 -1.02 -1.80", "P 0.70 2.45 -0.49", "P -0.15 -1.06 2.46", "In -0.49 3.32 1.58", "In -3.52 -0.03 1.30", "P 3.64 -1.07 -1.01", "In 0.53 -3.52 1.80", "P -2.23 -1.08 3.26", "P -2.99 2.50 1.46", "In -0.47 3.35 -2.58", "In -3.23 -0.02 -2.82", "In 0.82 -3.47 -2.42", "In 1.44 0.01 4.12", "In 1.48 0.01 -4.21", "In -2.77 -3.46 -0.62", "P 0.85 2.50 3.71"]}, "in_the_perfect_crystal": {"nearest_atoms": "4 P at 2.56 Å", "ang_off_its_site": 0.0, "host_atoms_that_moved_over_0.3_bonds": 0, "Lowdin_charge_e": 1.3, "moment_added_to_the_cell_muB": 0.0, "charge_correction_eV": 0.06, "atoms": ["Cd 0.00 0.00 0.00", "P 1.21 -0.85 -2.09", "P 1.21 -0.85 2.09", "P -2.41 -0.85 0.00", "P 0.00 2.56 0.00", "In 0.02 -0.01 4.16", "In 0.02 -0.01 -4.16", "In -2.42 -3.38 0.00", "In -3.61 -0.01 2.06", "In -3.61 -0.01 -2.06", "In 1.21 -3.38 -2.10", "In -1.19 3.41 2.06", "In 1.21 -3.38 2.10", "In -1.19 3.41 -2.06", "In 2.38 3.41 0.00", "In 3.59 -0.02 -2.10", "In 3.59 -0.02 2.10"]}}, "run_times": ["r²SCAN relaxation of the host alone in the dipole's cell, with a search for lower electronic states, in our DFT code (576 atoms): 53 s on one H100.", "a search of a defect's sites and shapes, with the learned potential PET-MAD, 2 runs (576 atoms): 158 to 195 s each on 16 vCPUs (AMD EPYC).", "r²SCAN relaxation of the defect in the dipole's cell, with a search for lower electronic states, in our DFT code, 11 runs (576 atoms): 49 to 519 s each on one H100.", "relaxations with a learned potential, and not DFT, 6 runs (576 atoms): 3 to 6 s each on one shared H100.", "HSE06 single point of the defect in the dipole's cell, with a search for lower electronic states, in our DFT code, 2 runs (576 atoms): 124 s each on one H100.", "HSE06 single point of the host alone in the dipole's cell, with a search for lower electronic states, in our DFT code (576 atoms): 114 s on one H100.", "r²SCAN relaxation of carriers that the clean core traps, in the dipole's cell, with a search for lower electronic states, in our DFT code (576 atoms): 789 s on one H100.", "r²SCAN relaxation of carriers that the clean core traps, in the dipole's cell, with a search for lower electronic states, in our DFT code (576 atoms): 63 s on one H200.", "HSE06 single point of carriers that the clean core traps, in the dipole's cell, with a search for lower electronic states, in our DFT code (576 atoms): 121 s on one H100.", "dielectric-dependent r²SCAN hybrid single point of the defect in the dipole's cell, with a search for lower electronic states, in our DFT code (576 atoms): 160 s on one H100.", "dielectric-dependent r²SCAN hybrid single point of the host alone in the dipole's cell, with a search for lower electronic states, in our DFT code (576 atoms): 139 s on one H200.", "r²SCAN relaxation of the host alone in the perfect supercell, with a search for lower electronic states, in our DFT code (576 atoms): 46 s on one H100.", "r²SCAN relaxation of the defect in the perfect supercell, with a search for lower electronic states, in our DFT code, 4 runs (576 atoms): 50 to 115 s each on one H100.", "HSE06 single point of the defect in the perfect supercell, with a search for lower electronic states, in our DFT code (576 atoms): 125 s on one H100.", "HSE06 single point of the host alone in the perfect supercell, with a search for lower electronic states, in our DFT code (576 atoms): 111 s on one H200.", "dielectric-dependent r²SCAN hybrid single point of the defect in the perfect supercell, with a search for lower electronic states, in our DFT code (576 atoms): 166 s on one H100.", "dielectric-dependent r²SCAN hybrid single point of the host alone in the perfect supercell, with a search for lower electronic states, in our DFT code (576 atoms): 148 s on one H200."]}